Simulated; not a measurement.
{"formula": "Y5Au4Ga", "space_group": "P4/mmm", "property": "relaxed structure and formation energy", "method": {"name": "r²SCAN", "program": "our DFT code", "known_error": "On alloys and other crystals with few anions or none in our tests, it missed measured formation enthalpies by 0.05 eV per atom and volumes by 1.5% on average. Its competing phases and elements may have used any of our builds. Put on one zero, their energies agreed within 0.13 meV per atom in nine of ten, but about one magnetic run in fifty ended in another state."}, "notes": ["A learned potential took the relaxation's first steps, and DFT finished it. No distortion of lower symmetry was looked for, except any that an order of spins or orbitals brings, so the crystal may be unstable against one.", "The values with spin–orbit coupling rest on a further run, with no atom moved. All the others leave it out. In our tests on six compounds, our DFT code and VASP differed by 0.01 eV per atom on average in the coupling's effect on the formation energy.", "The hull is built from a list of measured and predicted phases of these elements, in the same method. Most of those were relaxed by a learned potential and then loosely by DFT, which in a few left the potential's cell as it was.", "In our tests the cohesive energies of 22 transition metals missed by 0.4 eV per atom on average, and a compound carries its elements' errors in proportion.", "The states at the Fermi level are averaged over about 0.1 eV.", "A label such as Y1 counts that element's sites, in the structure's order.", "The formation energy is relative to hcp Y (ferromagnetic in r²SCAN, unlike the real metal; the moments lower that metal by about 40 meV per Y atom), fcc Au and α-Ga.", "Our list of phases has no other structure of this formula, so none was compared."], "values": {"formation_energy_eV_per_atom": -0.864, "energy_above_hull_meV_per_atom": 55, "cohesive_energy_eV_per_atom": 4.58, "band_gap_eV": 0.0, "states_at_fermi_level_per_eV_per_atom": 0.54, "unenhanced_sommerfeld_coefficient_mJ_per_K2_per_mol_of_atoms": 1.27, "density_g_per_cm3": 9.4, "volume_Å3_per_atom": 23.0, "magnetic_order": "none", "formation_energy_with_spin_orbit_eV_per_atom": -0.884, "band_gap_with_spin_orbit_eV": 0.0, "states_at_fermi_level_with_spin_orbit_per_eV_per_atom": 0.52, "dimensions_of_bonding": 3, "is_polar": false, "nearest_neighbours_Å": {"Y–Au": 3.09, "Y–Ga": 3.1}, "neighbours": {"Y1": "8 Au at 3.09 Å and 6 Y (4 at 3.58 and 2 at 3.60 Å)", "Y2": "8 Au (4 at 3.11 and 4 at 3.12 Å) and 6 Y (4 at 3.58, 1 at 3.59 and 1 at 3.60 Å)", "Y3": "4 Au at 3.09 Å, 4 Ga at 3.10 Å and 6 Y (4 at 3.58 and 2 at 3.59 Å)", "Au1": "8 Y (4 at 3.09 and 4 at 3.11 Å) and 6 Au (1 at 3.56, 4 at 3.58 and 1 at 3.64 Å)", "Au2": "8 Y (4 at 3.09 and 4 at 3.12 Å), 1 Ga at 3.56 Å and 5 Au (4 at 3.58 and 1 at 3.64 Å)", "Ga": "8 Y at 3.10 Å"}, "shortest_distances_of_other_pairs_Å": {"Ga–Ga": 3.58}, "lowest_mixture_of_other_formulas": [{"formula": "YAu", "space_group": "Cmcm", "share_of_atoms": 0.8, "formation_energy_eV_per_atom": -0.957, "structure_is_from": "the Materials Project"}, {"formula": "YGa", "space_group": "Cmcm", "share_of_atoms": 0.2, "formation_energy_eV_per_atom": -0.764, "structure_is_from": "the Materials Project"}], "energy_above_that_mixture_meV_per_atom": 55}, "structure": {"cell": {"a": 3.578, "c": 17.964}, "sites": [["Y", "1a", 0, 0, 0], ["Y", "2g", 0, 0, 0.2001], ["Y", "2g", 0, 0, 0.4002], ["Au", "2h", 0.5, 0.5, 0.0991], ["Au", "2h", 0.5, 0.5, 0.3017], ["Ga", "1d", 0.5, 0.5, 0.5]], "relaxed_in": "r²SCAN", "before_relaxation": {"source": "a calculated one from the Alexandria database", "space_group": "P4/mmm", "cell": {"a": 3.59, "c": 18.163}, "sites": [["Y", "1a", 0, 0, 0], ["Y", "2g", 0, 0, 0.2009], ["Y", "2g", 0, 0, 0.4004], ["Au", "2h", 0.5, 0.5, 0.0993], ["Au", "2h", 0.5, 0.5, 0.302], ["Ga", "1d", 0.5, 0.5, 0.5]]}}, "notes_on_the_results": {"notes": ["No lower state came from starting with parallel spins."]}, "run_times": {"relaxation_and_ground_state": ["The learned potential PET-MAD, first guess at the structure, which DFT may not use (10 atoms): 10 s on 4 vCPUs (AMD EPYC).", "Our DFT code, r²SCAN single point, 5 runs (10 atoms): from 12 s (144 k-points, light settings) to 23 s (392 k-points) on 4 vCPUs (AMD EPYC), summing to 89 s.", "Our DFT code, r²SCAN relaxation (10 atoms, 162 k-points, 5 steps): 12 s on 16 vCPUs (AMD EPYC).", "Our DFT code, r²SCAN single point with band energies (10 atoms, 256 k-points, bands at 124 k-points): 12 s on 16 vCPUs (AMD EPYC).", "Our DFT code, r²SCAN single point with density of states (10 atoms, 98 k-points, 784-point k-mesh for the density of states): 27 s on 4 vCPUs (AMD EPYC).", "Our DFT code, r²SCAN+SOC single point with density of states (10 atoms, 98 k-points, 784-point k-mesh for the density of states): 20 s on 16 vCPUs (AMD EPYC).", "Together these used 20 vCPU-minutes."]}}